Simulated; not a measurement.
{"material": "amorphous Ge₃₅Te₃₄S₃₁", "nominal_atomic_percent": {"Ge": 35.0, "S": 31.0, "Te": 34.0}, "how_its_cells_were_made": "A learned potential (a NEP) cooled 6 melts of about 100 atoms (starting temperature 1200 K) at 0.7 K/ps, under 0.3 GPa, and another, PET-MAD, annealed them. VASP, in r²SCAN+rVV10 without spin, then relaxed each glass's atoms and volume at 0 K. The melts were cooled under a load, which was chosen to bring six trial glasses near their measured densities. So fast a quench leaves more disorder than a real glass has, and the composition may really crystallise or unmix.", "cell": "Number 3 of 6. One cell's values scatter about the glass's.", "atoms_in_the_cell": {"Ge": 35, "S": 31, "Te": 34}, "structure": {"method": "A learned potential's quench, last relaxed in r²SCAN+rVV10 by our DFT code.", "cubic_cell_side_angstrom": 14.599, "positions_angstrom": {"Ge": [[7.96, 12.6, 12.92], [5.52, 13.74, 8.06], [4.92, 7.49, 9.24], [11.14, 4.06, 9.28], [8.02, 14.53, 2.08], [12.69, 10.19, 13.96], [11.78, 12.27, 11.31], [4.85, 5.96, 6.0], [6.2, 3.16, 0.71], [2.39, 5.95, 0.42], [3.32, 10.53, 14.29], [6.22, 4.51, 10.28], [11.96, 11.0, 7.12], [3.67, 10.16, 7.26], [13.73, 2.7, 6.44], [11.24, 0.28, 7.41], [12.3, 7.61, 5.26], [2.97, 3.08, 1.25], [5.02, 1.32, 10.8], [4.88, 2.82, 7.7], [0.11, 1.89, 14.02], [9.63, 6.53, 3.3], [12.29, 0.75, 9.63], [11.92, 8.51, 1.95], [12.65, 3.93, 2.41], [14.56, 6.25, 14.21], [0.98, 13.23, 7.19], [4.92, 13.45, 13.38], [11.1, 1.67, 11.78], [4.28, 7.46, 1.16], [0.44, 9.53, 13.35], [7.2, 6.44, 3.44], [8.73, 12.37, 6.85], [1.05, 10.0, 3.81], [4.42, 8.38, 3.49]], "S": [[3.08, 8.62, 9.0], [2.01, 4.74, 2.35], [6.59, 0.15, 9.78], [9.85, 8.69, 2.8], [5.94, 11.9, 12.12], [6.13, 7.14, 7.41], [1.76, 1.28, 0.81], [9.93, 10.96, 8.1], [6.68, 11.89, 7.6], [9.02, 14.55, 7.23], [11.88, 9.81, 5.19], [4.3, 5.61, 10.31], [3.27, 7.21, 5.05], [5.09, 9.16, 14.48], [3.51, 4.18, 13.97], [10.53, 6.21, 5.34], [6.85, 3.64, 8.34], [6.14, 2.96, 11.87], [3.53, 4.35, 6.81], [4.75, 2.32, 2.3], [6.59, 8.47, 4.06], [3.64, 0.27, 12.22], [13.22, 7.19, 3.23], [3.53, 2.15, 9.39], [0.51, 7.52, 12.37], [1.63, 9.54, 0.76], [9.56, 3.07, 10.6], [6.26, 4.84, 4.68], [12.82, 10.49, 1.69], [3.86, 12.59, 0.53], [12.98, 13.14, 9.65]], "Te": [[11.06, 2.82, 6.44], [10.25, 13.53, 0.97], [0.38, 12.51, 3.19], [3.35, 12.57, 8.79], [11.33, 1.88, 3.71], [6.78, 8.54, 10.81], [0.45, 4.1, 12.54], [11.62, 9.7, 10.99], [7.06, 0.21, 14.11], [12.68, 13.24, 5.8], [9.82, 6.38, 8.83], [2.2, 10.93, 12.01], [3.63, 10.8, 3.64], [11.54, 7.74, 14.13], [2.13, 13.97, 4.79], [12.96, 12.82, 13.56], [8.44, 2.53, 2.24], [9.43, 13.36, 10.93], [10.38, 5.07, 1.29], [9.01, 11.21, 0.22], [13.52, 9.77, 8.85], [0.14, 4.79, 5.41], [0.0, 0.34, 12.01], [14.12, 1.2, 4.3], [14.52, 1.89, 8.76], [12.32, 4.22, 11.83], [8.22, 6.21, 11.07], [6.53, 6.05, 0.93], [6.58, 12.82, 3.51], [8.87, 11.64, 4.38], [1.01, 10.52, 6.58], [13.91, 6.82, 7.13], [12.42, 1.84, 0.63], [5.39, 0.86, 6.08]]}}, "density": {"method": "The volume that VASP's r²SCAN+rVV10 gave after the learned potential's quench.", "known_error": "It was about 4% under the measured density in 32 chalcogenide glasses and films.", "g_per_cm3": 4.2}, "thermal_conductivity": {"method": "Calculated by the harmonic theory of Allen and Feldman, in r²SCAN+rVV10 without spin, by our plane-wave PAW DFT code. That relaxed the cell's atoms again at its volume, to 0.003 eV/Å, and found its force constants by perturbation theory, at 300 eV and Γ. They were interpolated to 4×4×4 wavevectors. The long-ranged forces of the Born charges are left out in this cell, and the levels there are smeared by 0.05 eV. A mode's diffusivity sums its couplings to the others by the heat flux, and we gave that sum's delta function a Gaussian's standard deviation of 0.43 meV, which is four spacings of the lower half of the modes. The modes have Bose–Einstein statistics, and the structure is frozen at every temperature. Anharmonicity, the long free paths of sound waves, any electrons' heat and a film's interfaces are left out.", "known_error": "It usually reads low, and it failed its check on changes. For about 35 chalcogenide glasses and films at room temperature, it gave a median of about 0.75 of the measured value, and 0.6 to 1.15 for eight in ten. Most bulk selenides read about 0.7, as did Ge₂Sb₂Te₅, the best-measured film, while one laboratory's films and two Te-rich glasses mostly read high. It followed the changes among bulk Ge–Ga–Se glasses, but among like tellurides it did worse than assuming none. Other temperatures are unchecked, and many such glasses soften or crystallise below 600 K.", "at_300_k_w_per_m_k": 0.137, "along_x_y_and_z_at_300_k_w_per_m_k": [0.129, 0.157, 0.126], "by_temperature_w_per_m_k": {"100 K": 0.123, "150 K": 0.131, "200 K": 0.134, "250 K": 0.136, "300 K": 0.137, "400 K": 0.139, "500 K": 0.139, "600 K": 0.139}, "notes_on_the_results": {"cautions": ["Its response to a field was very uneven, or off by over 10% by the program's estimate, so it was run again without the field."]}}, "run_times": ["r²SCAN+rVV10 relaxation, perturbation theory with a field and Allen–Feldman sums in our DFT code (100 atoms): 856 s on 16 vCPUs (AMD EPYC).", "r²SCAN+rVV10 relaxation, perturbation theory and Allen–Feldman sums in our DFT code (100 atoms): 783 s on 16 vCPUs (Intel Xeon)."]}